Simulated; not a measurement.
{"material": "GeS on WSi₂N₄", "family": "stacked monolayers of unlike semiconductors", "design": {"first": "WSi2N4", "second": "GeS"}, "what": "The band offsets of one monolayer on another. The barrier for an electron is the second sheet's conduction edge less the first's, and for a hole the first's valence edge less the second's. Where a sheet's two faces are of different elements, the one named last faces the other sheet. A polar sheet's free structure may be given either way up. No sheet's stability was tested. Structures are Cartesian, in Å.", "method": "The programs are VASP 6.6.1 (our patched build r9) and our DFT code, both without spin polarisation. Each free sheet is relaxed in r²SCAN+rVV10 in VASP, within its structure type, after a rough relaxation in PBEsol. Its band edges against the vacuum are from HSE06 in VASP, plus a shift by spin–orbit coupling. Its r²SCAN edges, which are given for comparison, are also VASP's, without the coupling. For WSi₂N₄, the spin–orbit shift is from r²SCAN in VASP. For GeS, the spin–orbit shift is from r²SCAN in VASP. A slightly strained common cell gives the spacing, the binding and the dipole that joining makes, which is added to the offsets. The stack is relaxed in r²SCAN+rVV10 in VASP, with no dipole correction, and then in our DFT code, with a dipole correction, to forces of 0.03 eV/Å. Its binding and dipole are from single points in r²SCAN+rVV10 in our DFT code, with a dipole correction and without spin–orbit coupling. The common cell stands for a twisted or incommensurate stack, on which the spacing and binding depend. The sheets' mixing of states and screening of each other are left out, as are excitons, and an alloy is one ordered cell. The check against measurements used only VASP, with spin–orbit shifts from r²SCAN, so the steps in our DFT code are untested against measurement.", "check_against_measurements": {"summary": "No barrier for electrons was scored against a measurement in this family. Five between dichalcogenides of Mo, W or Pt were missed by 0.07 eV on average (Baranowski 2017, Li 2021, Catanzaro 2023, Zhao 2024, Zhang 2025). The one that was found for another sheet, from MoS₂ into BN, is converted from two measurements for holes that disagree (Xing 2020, Huberich 2026), and the calculation is 1.3 eV under their mean. The barrier for holes failed its check, mostly through doubtful measurements that it missed by up to 2.8 eV, as from WSe₂ into SnS₂ (Zribi 2019). It was 0.4 to 0.5 eV too small into BN from three dichalcogenides (Ulstrup 2019, Sushko 2020, Magorrian 2022), and 0.4 too large from MoSe₂ into PbI₂ (Xiao 2020). From WS₂ into GaS it is 0.97 eV, against 0.58 for stoichiometric GaS and 0.92 for a sulphur-poor film (Lu 2021). The least change below is a guess from those misses. No binding energy was checked.", "properties": {"barrier for electrons": {"bar": "unchecked", "least_change_taken_as_resolved": "0.6 eV"}}, "failed": {"barrier for holes": "an error in a change of 1.12 eV, against a bar of 0.35 and 1.07 for predicting no change, mostly through three doubtful measurements among nine"}}, "caution": "Some of these results are doubtful; see the notes after them.", "first": {"name": "WSi2N4", "formula": "WSi2N4", "structure_type": "seven planes, like MoSi₂N₄", "edges_against_the_facing_vacuum_eV": {"r2SCAN": {"valence": -5.199, "conduction": -2.913}, "HSE06": {"valence": -5.583, "conduction": -2.824}, "HSE06_with_spin_orbit_shift": {"valence": -5.598, "conduction": -2.868}}, "edges_in_this_cell's_zone": ["Γ", "K"], "gap_eV": 2.73, "least_direct_gap_eV": 2.76, "vacuum_rise_from_far_to_facing_side_eV": 0.0, "before_relaxing": {"symbols": ["N", "Si", "N", "W", "N", "Si", "N"], "cell": [[2.9484, 0.0, 0.0], [-1.4742, 2.553389, 0.0], [0.0, 0.0, 21.318539]], "positions": [[1.4742, 0.85113, 7.0], [0.0, 1.70226, 7.643982], [0.0, 1.70226, 9.463982], [0.0, 0.0, 10.659269], [0.0, 1.70226, 11.854557], [0.0, 1.70226, 13.674557], [1.4742, 0.85113, 14.318539]]}, "relaxed": {"symbols": ["N", "Si", "N", "W", "N", "Si", "N"], "cell": [[2.895136, 0.0, 0.0], [-1.447568, 2.507261, 0.0], [0.0, 0.0, 20.969224]], "positions": [[1.447568, 0.835754, 7.0], [0.0, 1.671507, 7.492922], [0.0, 1.671507, 9.227917], [0.0, -0.0, 10.484612], [0.0, 1.671507, 11.741307], [0.0, 1.671507, 13.476302], [1.447568, 0.835754, 13.969224]]}}, "second": {"name": "GeS", "formula": "GeS", "structure_type": "puckered, like black phosphorus", "edges_against_the_facing_vacuum_eV": {"r2SCAN": {"valence": -5.31, "conduction": -3.317}, "HSE06": {"valence": -5.547, "conduction": -3.118}, "HSE06_with_spin_orbit_shift": {"valence": -5.545, "conduction": -3.165}}, "edges_in_this_cell's_zone": ["Γ", "0.68 Å⁻¹ from Γ"], "gap_eV": 2.38, "least_direct_gap_eV": 2.438, "vacuum_rise_from_far_to_facing_side_eV": 0.0, "before_relaxing": {"symbols": ["Ge", "S", "Ge", "S"], "cell": [[3.7125, 0.0, 0.0], [0.0, 4.095, 0.0], [0.0, 0.0, 16.385]], "positions": [[0.0, 0.1638, 9.385], [1.85625, 1.8837, 9.385], [1.85625, 2.2113, 7.0], [0.0, -0.1638, 7.0]]}, "relaxed": {"symbols": ["Ge", "S", "Ge", "S"], "cell": [[3.533215, 0.0, 0.0], [0.0, 4.599905, 0.0], [0.0, 0.0, 16.607049]], "positions": [[3.533215, 0.345989, 9.607049], [1.766607, 1.953964, 9.303468], [1.766607, 2.645942, 7.0], [-0.0, 4.253916, 7.303581]]}}, "alignment": "type I, with both carriers lowest in GeS", "barriers_from_first_into_second_eV": {"electron": -0.078, "hole": -0.272}, "stack": {"principal_strains": [[0.03, 0.0288], [-0.0265, -0.0276]], "spacing_A": 3.269, "rigid_binding_meV_per_A2": 18.48, "rise_of_second_sheet_by_the_dipole_eV": 0.218, "before_relaxing": {"symbols": ["N", "Si", "N", "W", "N", "Si", "N", "N", "Si", "N", "W", "N", "Si", "N", "N", "Si", "N", "W", "N", "Si", "N", "N", "Si", "N", "W", "N", "Si", "N", "N", "Si", "N", "W", "N", "Si", "N", "N", "Si", "N", "W", "N", "Si", "N", "N", "Si", "N", "W", "N", "Si", "N", "N", "Si", "N", "W", "N", "Si", "N", "N", "Si", "N", "W", "N", "Si", "N", "N", "Si", "N", "W", "N", "Si", "N", "N", "Si", "N", "W", "N", "Si", "N", "N", "Si", "N", "W", "N", "Si", "N", "Ge", "S", "Ge", "S", "Ge", "S", "Ge", "S", "Ge", "S", "Ge", "S", "Ge", "S", "Ge", "S", "Ge", "S", "Ge", "S", "Ge", "S", "Ge", "S"], "cell": [[8.946307, 0.0, 0.0], [-1e-06, 10.31829, 0.0], [0.0, 0.0, 27.131273]], "positions": [[5.964204, 3.43943, 7.0], [5.964205, 1.719715, 7.492922], [5.964205, 1.719715, 9.227917], [7.455255, 2.579573, 10.484612], [5.964205, 1.719715, 11.741307], [5.964205, 1.719715, 13.476302], [5.964204, 3.43943, 13.969224], [4.473153, 0.859857, 7.0], [4.473153, 9.458433, 7.492922], [4.473153, 9.458433, 9.227917], [5.964204, -0.0, 10.484612], [4.473153, 9.458433, 11.741307], [4.473153, 9.458433, 13.476302], [4.473153, 0.859857, 13.969224], [5.964204, 8.598575, 7.0], [5.964204, 6.87886, 7.492922], [5.964204, 6.87886, 9.227917], [7.455255, 7.738718, 10.484612], [5.964204, 6.87886, 11.741307], [5.964204, 6.87886, 13.476302], [5.964204, 8.598575, 13.969224], [4.473153, 6.019002, 7.0], [4.473153, 4.299288, 7.492922], [4.473153, 4.299288, 9.227917], [5.964204, 5.159145, 10.484612], [4.473153, 4.299288, 11.741307], [4.473153, 4.299288, 13.476302], [4.473153, 6.019002, 13.969224], [2.982102, 3.43943, 7.0], [2.982102, 1.719715, 7.492922], [2.982102, 1.719715, 9.227917], [4.473153, 2.579573, 10.484612], [2.982102, 1.719715, 11.741307], [2.982102, 1.719715, 13.476302], [2.982102, 3.43943, 13.969224], [1.491051, 0.859857, 7.0], [1.491051, 9.458433, 7.492922], [1.491051, 9.458433, 9.227917], [2.982102, -0.0, 10.484612], [1.491051, 9.458433, 11.741307], [1.491051, 9.458433, 13.476302], [1.491051, 0.859857, 13.969224], [2.982101, 8.598575, 7.0], [2.982102, 6.87886, 7.492922], [2.982102, 6.87886, 9.227917], [4.473153, 7.738718, 10.484612], [2.982102, 6.87886, 11.741307], [2.982102, 6.87886, 13.476302], [2.982101, 8.598575, 13.969224], [1.49105, 6.019002, 7.0], [1.491051, 4.299288, 7.492922], [1.491051, 4.299288, 9.227917], [2.982102, 5.159145, 10.484612], [1.491051, 4.299288, 11.741307], [1.491051, 4.299288, 13.476302], [1.49105, 6.019002, 13.969224], [-0.0, 3.43943, 7.0], [0.0, 1.719715, 7.492922], [0.0, 1.719715, 9.227917], [1.491051, 2.579573, 10.484612], [0.0, 1.719715, 11.741307], [0.0, 1.719715, 13.476302], [-0.0, 3.43943, 13.969224], [7.455255, 0.859857, 7.0], [7.455255, 9.458433, 7.492922], [7.455255, 9.458433, 9.227917], [0.0, 0.0, 10.484612], [7.455255, 9.458433, 11.741307], [7.455255, 9.458433, 13.476302], [7.455255, 0.859857, 13.969224], [-1e-06, 8.598575, 7.0], [-0.0, 6.87886, 7.492922], [-0.0, 6.87886, 9.227917], [1.491051, 7.738718, 10.484612], [-0.0, 6.87886, 11.741307], [-0.0, 6.87886, 13.476302], [-1e-06, 8.598575, 13.969224], [7.455255, 6.019002, 7.0], [7.455256, 4.299288, 7.492922], [7.455256, 4.299288, 9.227917], [-0.0, 5.159145, 10.484612], [7.455256, 4.299288, 11.741307], [7.455256, 4.299288, 13.476302], [7.455255, 6.019002, 13.969224], [0.646455, 3.60943, 17.524224], [2.210122, 5.329145, 17.827805], [2.883032, 5.329145, 20.131273], [4.446698, 7.04886, 19.827692], [5.119608, 3.60943, 17.524224], [6.683275, 5.329145, 17.827805], [7.356185, 5.329145, 20.131273], [8.919851, 7.04886, 19.827692], [0.646455, 0.17, 17.524224], [2.210122, 1.889715, 17.827805], [2.883032, 1.889715, 20.131273], [4.446698, 3.60943, 19.827692], [5.119608, 0.17, 17.524224], [6.683275, 1.889715, 17.827805], [7.356185, 1.889715, 20.131273], [8.919851, 3.60943, 19.827692], [0.646455, 7.04886, 17.524224], [2.210121, 8.768575, 17.827805], [2.883032, 8.768575, 20.131273], [4.446698, 0.17, 19.827692], [5.119608, 7.04886, 17.524224], [6.683275, 8.768575, 17.827805], [7.356185, 8.768575, 20.131273], [8.919851, 0.17, 19.827692]]}, "relaxed": {"symbols": ["N", "Si", "N", "W", "N", "Si", "N", "N", "Si", "N", "W", "N", "Si", "N", "N", "Si", "N", "W", "N", "Si", "N", "N", "Si", "N", "W", "N", "Si", "N", "N", "Si", "N", "W", "N", "Si", "N", "N", "Si", "N", "W", "N", "Si", "N", "N", "Si", "N", "W", "N", "Si", "N", "N", "Si", "N", "W", "N", "Si", "N", "N", "Si", "N", "W", "N", "Si", "N", "N", "Si", "N", "W", "N", "Si", "N", "N", "Si", "N", "W", "N", "Si", "N", "N", "Si", "N", "W", "N", "Si", "N", "Ge", "S", "Ge", "S", "Ge", "S", "Ge", "S", "Ge", "S", "Ge", "S", "Ge", "S", "Ge", "S", "Ge", "S", "Ge", "S", "Ge", "S", "Ge", "S"], "cell": [[8.946307, 0.0, 0.0], [-1e-06, 10.31829, 0.0], [0.0, 0.0, 26.826492]], "positions": [[6.060382, 3.459954, 7.030231], [6.060349, 1.739749, 7.491034], [6.060233, 1.73899, 9.230242], [7.551403, 2.598667, 10.455716], [6.06065, 1.740622, 11.681496], [6.062732, 1.740971, 13.420457], [6.060796, 3.460231, 13.882976], [4.569312, 0.880373, 7.030289], [4.569337, 9.47856, 7.49133], [4.569369, 9.477915, 9.230579], [6.060438, 10.337531, 10.456851], [4.569378, 9.478645, 11.68189], [4.568159, 9.478543, 13.420865], [4.570939, 0.884294, 13.87511], [6.06036, 8.619135, 7.030615], [6.060361, 6.898987, 7.491469], [6.060189, 6.898192, 9.230624], [7.551298, 7.757845, 10.457103], [6.059677, 6.898333, 11.6812], [6.061358, 6.89775, 13.418869], [6.057998, 8.618322, 13.879847], [4.569273, 6.039571, 7.030639], [4.569299, 4.319302, 7.491073], [4.569233, 4.318251, 9.230316], [6.060087, 5.177752, 10.456316], [4.569648, 4.317267, 11.682464], [4.567525, 4.317219, 13.422126], [4.571065, 6.036325, 13.877204], [3.078211, 3.459933, 7.030243], [3.078219, 1.739713, 7.490889], [3.077951, 1.738756, 9.230217], [4.568753, 2.598304, 10.456299], [3.076885, 1.73815, 11.682657], [3.076462, 1.741097, 13.423057], [3.074457, 3.460068, 13.874474], [1.587234, 0.880168, 7.030295], [1.587198, 9.478402, 7.491567], [1.586991, 9.477184, 9.230812], [3.077945, 10.337319, 10.456451], [1.58703, 9.477611, 11.682642], [1.588686, 9.477102, 13.421693], [1.585859, 0.878422, 13.881374], [3.078285, 8.619134, 7.03073], [3.078257, 6.899022, 7.491499], [3.078144, 6.898207, 9.23087], [4.568875, 7.757994, 10.456546], [3.078611, 6.897318, 11.683807], [3.07896, 6.899504, 13.424327], [3.079696, 8.619205, 13.877739], [1.587169, 6.039794, 7.030563], [1.587161, 4.319472, 7.49098], [1.587031, 4.319127, 9.230026], [3.078521, 5.178315, 10.456203], [1.587023, 4.320309, 11.679741], [1.589067, 4.320742, 13.417048], [1.586776, 6.040664, 13.880682], [9.042433, 3.459905, 7.030194], [9.042473, 1.739637, 7.49082], [9.04241, 1.73846, 9.229963], [1.58701, 2.598614, 10.455566], [0.096628, 1.738234, 11.680554], [9.041535, 1.73746, 13.418305], [0.098958, 3.459502, 13.871376], [7.551349, 0.88022, 7.030394], [7.551361, 9.478455, 7.491542], [7.551206, 9.477423, 9.230934], [9.042051, 10.336669, 10.45657], [7.551077, 9.476907, 11.684168], [7.550987, 9.479215, 13.425038], [7.550761, 0.881174, 13.876262], [9.042399, 8.619142, 7.030802], [9.042456, 6.899071, 7.491618], [9.042336, 6.898472, 9.231037], [1.58709, 7.757402, 10.457483], [0.096036, 6.89865, 11.684082], [9.040507, 6.899239, 13.425309], [0.096947, 8.620556, 13.881353], [7.551483, 6.039657, 7.030641], [7.55142, 4.319378, 7.491026], [7.551233, 4.31871, 9.230282], [9.041832, 5.178789, 10.45649], [7.55067, 4.317682, 11.682561], [7.550742, 4.320661, 13.422589], [7.549787, 6.039019, 13.876201], [0.255277, 3.542417, 17.193139], [1.912623, 5.250702, 17.41563], [2.524719, 5.251375, 19.750273], [4.136035, 6.986028, 19.490755], [4.754827, 3.544767, 17.11431], [6.378577, 5.26645, 17.394151], [6.97745, 5.272033, 19.740171], [-0.320765, 6.969985, 19.45447], [0.279588, 0.106766, 17.125689], [1.908473, 1.828734, 17.408715], [2.521605, 1.829463, 19.745617], [4.154343, 3.53922, 19.453216], [4.745005, 0.079158, 17.162603], [6.372493, 1.814209, 17.382716], [6.973368, 1.808473, 19.733568], [-0.349347, 3.538517, 19.524622], [0.287341, 6.970673, 17.12081], [1.904479, 8.699671, 17.390141], [2.498859, 8.699151, 19.739006], [4.134253, 0.095423, 19.493062], [4.74824, 6.996863, 17.16181], [6.398576, 8.698917, 17.441552], [7.015896, 8.69821, 19.765312], [-0.322868, 0.11098, 19.4622]]}}, "notes_on_the_results": {"warnings": ["One barrier is too near zero for this method to settle the type of alignment.", "WSi₂N₄ isn't polar when free, but distorts in the stack. By our DFT code's single point on that sheet alone, the vacuum level then falls by 0.04 eV across it (2% of the smaller gap), from the first sheet's side to the second's. The dipole and the barriers leave that step out."]}, "run_times": ["relaxation in r²SCAN+rVV10, in our DFT code (108 atoms): 106 s on 16 vCPUs (Intel Xeon).", "single point in r²SCAN+rVV10, in our DFT code (108 atoms): 34 s on 16 vCPUs (AMD EPYC).", "single point in r²SCAN+rVV10, in our DFT code, 2 runs (24 to 84 atoms): 38 to 70 s each on 8 vCPUs (Intel Xeon)."]}